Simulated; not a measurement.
{"formula": "ZrTiNi2Cu2Al2", "space_group": "P-4m2", "property": "plasma frequency and Fermi velocity", "method": {"name": "r²SCAN", "program": "The DFT code and BoltzTraP2 26.3.1", "known_error": "In our tests on 28 metals, its plasma frequencies missed the measured ones by 13% in the median and were mostly too high, most of all in the magnets Fe and FeSn, at 1.7 and 2.6 times the measured."}, "notes": ["BoltzTraP2 interpolated the bands from 180 irreducible k-points. The sums over the Fermi surface are at 300 K, without spin–orbit coupling. The plasma frequency is Drude's, unscreened. All electrons are taken to have one mean free path λ, which isn't calculated. Correlations that make electrons heavier are left out."], "values": {"plasma_frequency_eV": 3.35, "rms_fermi_velocity_1e5_m_per_s": 3.64, "resistivity_times_mean_free_path_1e-16_ohm_m2": 17.0, "lowest_plasma_frequency_eV": 3.29, "highest_plasma_frequency_eV": 3.39, "resistivity_times_mean_free_path_along_best_axis_1e-16_ohm_m2": 16.9, "resistivity_times_mean_free_path_along_worst_axis_1e-16_ohm_m2": 17.1}, "structure": {"cell": {"a": 4.252, "c": 6.059}, "sites": [["Zr", "1a", 0, 0, 0], ["Ti", "1c", 0.5, 0.5, 0.5], ["Ni", "2g", 0, 0.5, 0.2662], ["Cu", "2g", 0, 0.5, 0.7305], ["Al", "1b", 0.5, 0.5, 0], ["Al", "1d", 0, 0, 0.5]], "relaxed_in": "r²SCAN", "starting_structure": "a calculated one from the Open Quantum Materials Database"}, "ground_state": {"method": "r²SCAN", "program": "dft", "energy_above_hull_meV_per_atom": 20, "magnetic_order": "none"}, "notes_on_the_results": {"notes": ["The plasma frequency is 3.39 eV in the ab plane and 3.29 along c, with a root mean square of 3.35. On their own k-mesh, these sums have 0.44 states per eV and atom at the Fermi level.", "The resistivity times λ is 16.9 × 10⁻¹⁶ Ω m² in the ab plane and 17.1 along c, with a harmonic mean of 17.0."]}, "run_times": {"this_property": ["r²SCAN single point with band energies, 2 runs (8 atoms, 392 k-points): 25 s (bands at 75 k-points) and 36 s (bands at 180 k-points) on 4 vCPUs (Intel Xeon).", "r²SCAN single point with band energies (8 atoms, 392 k-points, bands at 320 k-points): 18 s on 16 vCPUs (Intel Xeon).", "BoltzTraP2, band interpolation and Boltzmann transport, 2 runs (8 atoms, 6 bands): 4 s (75 irreducible k-points) and 4 s (180 irreducible k-points) on 4 vCPUs (AMD EPYC).", "Together these used 9.4 vCPU-minutes."]}}